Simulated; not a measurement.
{"formula": "TiFe4Zn", "space_group": "F-43m", "property": "relaxed structure and formation energy", "method": {"name": "r²SCAN", "program": "dft", "known_error": "On magnetic metals in our tests, it missed measured formation enthalpies by 0.08 eV per atom and volumes by 2% on average. Its competing phases and elements may have used any of our builds. Put on one zero, their energies agreed within 0.13 meV per atom in nine of ten, but about one magnetic run in fifty ended in another state."}, "notes": ["A learned potential took the relaxation's first steps, and DFT finished it. No distortion of lower symmetry was looked for, except any that an order of spins or orbitals brings, so the crystal may be unstable against one.", "The hull is built from a list of measured and predicted phases of these elements, in the same method. Most of those were relaxed by a learned potential and then loosely by DFT, which in a few left the potential's cell as it was.", "In our tests the cohesive energies of 22 transition metals missed by 0.4 eV per atom on average, and a compound carries its elements' errors in proportion.", "The states at the Fermi level are averaged over about 0.1 eV.", "The formation energy is relative to ω-Ti (lower in r²SCAN than its usual form), ferromagnetic bcc Fe and hcp Zn.", "Our list of phases has no other structure of this formula, so none was compared.", "r²SCAN puts the magnetic metals Cr, Fe and Co too low in energy beside many of their compounds, so one that has been made can seem unstable, most of all where that element is among its competing phases. In our tests, the formation energies of CoSb, Co₂P, Zr₂Co, HfCo₂, FeGe, FeSi and Cr₃Si lay about 0.1 to 0.2 eV per atom above measured ones, but those of Pt's alloys with Cr or Fe (CrPt₃, FePt, FePt₃ and Fe₃Pt) lay about as far below.", "r²SCAN can give a metal moments that are too large, or that the real one lacks, and can choose the wrong order."], "values": {"formation_energy_eV_per_atom": -0.042, "energy_above_hull_meV_per_atom": 85, "cohesive_energy_eV_per_atom": 4.18, "band_gap_eV": 0.0, "states_at_fermi_level_per_eV_per_atom": 1.23, "unenhanced_sommerfeld_coefficient_mJ_per_K2_per_mol_of_atoms": 2.9, "density_g_per_cm3": 7.22, "volume_Å3_per_atom": 12.9, "magnetic_order": "ferrimagnetic", "kind_of_order_is_decided_in_this_method": true, "net_moment_μB_per_formula_unit": 7.62, "dimensions_of_bonding": 3, "is_polar": false, "nearest_neighbours_Å": {"Fe–Fe": 2.39, "Fe–Zn": 2.8, "Ti–Fe": 2.8}, "neighbours": {"Ti": "12 Fe at 2.80 Å and 4 Zn at 2.93 Å", "Fe": "6 Fe at 2.39 Å, 3 Ti at 2.80 Å and 3 Zn at 2.80 Å [icosahedron]", "Zn": "12 Fe at 2.80 Å and 4 Ti at 2.93 Å"}, "lowest_mixture_of_other_formulas": [{"formula": "Fe", "share_of_atoms": 0.5}, {"formula": "TiFe2", "space_group": "Fd-3m", "share_of_atoms": 0.25, "formation_energy_eV_per_atom": -0.218, "structure_is_by_analogy": true}, {"formula": "TiZn2", "space_group": "P6_3/mmc", "share_of_atoms": 0.25, "formation_energy_eV_per_atom": -0.29, "structure_is_from": "the Materials Project"}], "energy_above_that_mixture_meV_per_atom": 85}, "structure": {"cell": {"a": 6.765}, "sites": [["Ti", "4a", 0, 0, 0], ["Fe", "16e", 0.625, 0.625, 0.625], ["Zn", "4c", 0.25, 0.25, 0.25]], "relaxed_in": "r²SCAN", "before_relaxation": {"source": "a calculated one from the Alexandria database", "space_group": "F-43m", "cell": {"a": 6.689}, "sites": [["Ti", "4a", 0, 0, 0], ["Fe", "16e", 0.6241, 0.6241, 0.6241], ["Zn", "4c", 0.25, 0.25, 0.25]]}}, "notes_on_the_results": {"notes": ["The TiFe₂ in the mixture lies 7 meV per atom below a measured form, which is in space group P6_3/mmc (COD 1539904).", "The relaxed crystal is itself among the listed phases, one from Alexandria."]}, "run_times": {"relaxation_and_ground_state": ["The learned potential PET-OMat, first guess at the structure, which DFT may not use (6 atoms): 7 s on 4 vCPUs (AMD EPYC).", "r²SCAN single point, 3 runs (6 atoms, spin-polarised): from 11 s (5×5×5 k-mesh) to 18 s (432 k-points, light settings) on 4 vCPUs (AMD EPYC), summing to 47 s.", "r²SCAN relaxation (6 atoms, 8×8×8 k-mesh, spin-polarised, 8 steps): 23 s on 4 vCPUs (AMD EPYC).", "r²SCAN relaxation, 2 runs (6 atoms, spin-polarised): 12 s (11×11×11 k-mesh, 6 steps) and 12 s (8×8×8 k-mesh, 5 steps) on 16 vCPUs (AMD EPYC).", "r²SCAN single point, 18 runs: from 5 s (6 atoms, 432 k-points, light settings) to 40 s (6 atoms, 1,152 k-points, spin-polarised) on 4 vCPUs (AMD EPYC), summing to 5.1 min.", "r²SCAN single point (12 atoms, 216 k-points, spin-polarised, light settings): 11 s on 16 vCPUs (AMD EPYC).", "r²SCAN single point with band energies (6 atoms, 11×11×11 k-mesh, bands at 108 k-points, spin-polarised): 19 s on 4 vCPUs (AMD EPYC).", "Together these used 36 vCPU-minutes."]}}